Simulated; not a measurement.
{"property": "XPS core-level shifts at a defect", "host": "Hf₀.₅Zr₀.₅O₂ in hafnia's polar orthorhombic form, with Hf and Zr in alternate (001) planes", "formula": "HfZrO4", "space_group": "Pc", "defect": "La on a site of Zr next to N on a site of O", "symbol": "La_Zr–N_O(0)", "charge": 0, "series": ["Core-level shifts of N in Hf₀.₅Zr₀.₅O₂ in hafnia's polar orthorhombic form, with Hf and Zr in alternate (001) planes", "Core-level shifts of the host's atoms around a guest on a site of Zr next to N on a site of O in Hf₀.₅Zr₀.₅O₂ in hafnia's polar orthorhombic form, with Hf and Zr in alternate (001) planes"], "method": "Every value is calculated by DFT, and not measured, in the plane-wave PAW program VASP 6.6.1. The cell has 144 sites, on a lattice from r²SCAN in our DFT code, with one mean-value k-point, a cutoff of 410 eV and the PAW files Hf_sv_GW, La, N, O and Zr_sv. The start is the lowest state of this charge in an earlier search of many sites, shapes and spins, in r²SCAN and HSE06. Its relaxation is in the meta-GGA r²SCAN, as a closed shell. That state's bonds, charges and core levels are used to choose at most three atoms, within 5.5 Å of the defect. On that structure, r²SCAN, the screened hybrid HSE06 and the GGA PBEsol give each one's binding energy as the difference of two total energies (ΔSCF), without and with a whole core hole. Its electron leaves the cell, the valence electrons relax, and the atoms and the other core electrons are held. The hole has no spin, and there is no spin–orbit coupling. Such an energy holds a constant of the PAW file, so only its shift is given, from a reference in the same supercell. Our own code aligns each cell with the perfect one by its far atoms' core levels, and takes out the potential of a charged defect's images, as Kumagai and Oba's point charges (Phys. Rev. B 89, 195205) in the crystal's calculated static permittivity. Bader charges are from critic2, with the smooth valence density summed in the whole density's basins, so they can differ from all-electron ones. The warm-ups start from neutral atoms' density, which in a charged cell draws a harmless warning from VASP's mixer (BRMIX).", "definitions": "A positive shift is to a higher binding energy. It's that between two peaks of one sample, with one Fermi level, in the limit of few defects. A defect that moves the Fermi level also moves all the peaks together, which isn't counted. A charged defect's own potential is counted, with no screening by free carriers or by a nearby defect of the other sign. The initial-state part is from the Kohn–Sham core level in the ground state, and the screening part is the rest, which is negative where the electrons screen the hole better than at the reference. The final state is the one that an SCF with a closed shell reached, and there are no satellites, widths or intensities. Few atoms lie beside a dilute defect, so a shift doesn't show that its peak could be seen. A small v is a vacancy.", "lab_check": "This method missed its lab check, whose mark was a mean miss of 25%. On 36 shifts of a host's atom with one or two known bonds changed, r²SCAN's mean miss was 0.63 eV, or 56% of the measured shifts' mean size (59% in HSE06 and 52% in PBEsol). Of the 34 that were measured at 0.3 eV or more, it gave 33 the right sign and 1 almost no shift, but it gave the smaller shift of Si–H in silicon the wrong sign. All are lines of O, C, Si, Ge or As, so no metal's line was checked, and none was measured at a lone defect in a bulk crystal. They are of the same bond at a surface, at an interface or in a film, where its strain, screening and charge differ. Our shift was too large in 13 of the 14 where our defect was charged (mostly O–H), and too small in 15 of the 22 where it was neutral. On 6 shifts between two forms of a guest, mostly in heavily doped or implanted samples, r²SCAN's mean miss was 2.55 eV (89%), with every sign right. Most of that miss is from two shifts in SiO₂ between forms of opposite charge, which it made about 2.5 times too large.", "known_error": "In our tests in r²SCAN, a cell about twice as large moved 35 shifts at 16 charged defects by a mean 0.02 eV (1.5% of their mean size) and at most 0.08, and 12 shifts at 6 neutral ones by a mean 0.04 eV (6%) and at most 0.15, at a deep defect in silicon. A cutoff of 600 eV with harder PAW files for the light elements moved 20 shifts by a mean 0.01 eV (0.7%). Like atoms' core levels in the perfect cells differ by up to 0.04 eV, and mostly by under 0.01, so a shift of under 0.1 eV means little. Searching 61 defects again, with three times the random moves, found a lower state at 7 of their 183 stable charges (4%).", "notes": ["La's own line isn't given, as charge that falls into its 4f shell splits that line.", "In our tests on a few gas molecules, this PAW file for Hf, with its frozen core, made Hf 4f shifts from the HfO₂ molecule's line about 0.3 eV (19%) larger than all-electron ΔSCF's in PySCF."], "lines": [{"line": "N 1s", "atom": "N2", "which": "the defect's own N", "neighbours_in_r²SCAN": "1 O at 1.54 Å, 2 Zr at 2.12 to 2.82 Å, 1 Hf at 2.14 Å and 1 La at 2.44 Å", "Bader_charge_in_r²SCAN_e": -0.96, "against": "the line of N_O(-1) in the same crystal", "shift_eV": {"r²SCAN": 2.73, "HSE06": 2.81, "PBEsol": 2.59}, "agreement_between_methods": "The three methods agree on the sign. They span 0.22 eV, or 8% of their mean size.", "parts_in_r²SCAN_eV": {"initial_state": 2.46, "screening": 0.27}, "alignment_and_images_included_in_r²SCAN_eV": 0.21, "reference_sites_in_r²SCAN": [{"neighbours": "2 Hf at 2.09 to 2.18 Å, 2 Zr at 2.10 to 2.17 Å and 4 O at 2.57 to 2.69 Å", "Bader_charge_e": -1.66}]}, {"line": "Hf 4f", "atom": "Hf5", "which": "the Hf whose bonds the defect changes most, or one of several such, which is on or near a site of its own, 2.1 Å from the nearest part of the defect", "neighbours_in_r²SCAN": "6 O at 2.00 to 2.25 Å and 1 N at 2.14 Å", "Bader_charge_in_r²SCAN_e": 2.58, "against": "the line of Hf in the perfect crystal", "shift_eV": {"r²SCAN": -0.25, "HSE06": -0.24, "PBEsol": -0.23}, "agreement_between_methods": "The three methods agree on the sign. They span 0.02 eV, or 8% of their mean size.", "parts_in_r²SCAN_eV": {"initial_state": -0.18, "screening": -0.07}, "alignment_and_images_included_in_r²SCAN_eV": 0.08, "reference_sites_in_r²SCAN": [{"neighbours": "7 O at 2.04 to 2.25 Å", "Bader_charge_e": 2.66}]}, {"line": "O 1s", "atom": "O10", "which": "the O whose bonds the defect changes most, or one of several such, which is on or near a site of its own, 2.5 Å from the nearest part of the defect", "neighbours_in_r²SCAN": "2 Hf at 2.10 to 2.20 Å, 1 Zr at 2.18 Å and 1 La at 2.49 Å", "Bader_charge_in_r²SCAN_e": -1.34, "against": "the line of O on the same kind of site in the perfect crystal", "shift_eV": {"r²SCAN": -0.39, "HSE06": -0.41, "PBEsol": -0.37}, "shift_from_the_mean_line_of_all_its_sites_eV": {"r²SCAN": -0.17, "HSE06": -0.18, "PBEsol": -0.15}, "agreement_between_methods": "The three methods agree on the sign. They span 0.04 eV, or 10% of their mean size.", "parts_in_r²SCAN_eV": {"initial_state": -0.37, "screening": -0.02}, "alignment_and_images_included_in_r²SCAN_eV": 0.08, "reference_sites_in_r²SCAN": [{"is_this_atom's": true, "share": 0.25, "neighbours": "2 Hf at 2.12 to 2.24 Å and 2 Zr at 2.15 to 2.26 Å", "Bader_charge_e": -1.34, "shift_from_the_mean_eV": 0.21}, {"share": 0.25, "neighbours": "2 Hf at 2.13 to 2.25 Å and 2 Zr at 2.13 to 2.26 Å", "Bader_charge_e": -1.34, "shift_from_the_mean_eV": 0.23}, {"share": 0.25, "neighbours": "2 Hf at 2.04 to 2.13 Å and 1 Zr at 2.17 Å", "Bader_charge_e": -1.32, "shift_from_the_mean_eV": -0.22}, {"share": 0.25, "neighbours": "2 Zr at 2.04 to 2.16 Å and 1 Hf at 2.13 Å", "Bader_charge_e": -1.32, "shift_from_the_mean_eV": -0.22}]}], "structure_in_r²SCAN": {"shape": "One La lies 0.30 Å from a 7-fold site of Zr, with 7 O at 2.32 to 2.88 Å and 1 N at 2.44 Å. One N lies 0.76 Å from a 3-fold site of O, with 1 O at 1.54 Å, 2 Zr at 2.12 to 2.82 Å, 1 Hf at 2.14 Å and 1 La at 2.44 Å. Those two atoms are 2.44 Å apart. Of the host's other atoms, these have drawn together: Zr–O from 3.23 to 2.66 Å. The site of O that holds N is of kind 4 of 4, which has 2 Zr at 2.04 to 2.16 Å and 1 Hf at 2.13 Å in the perfect crystal.", "largest_force_eV_per_Å": 0.03, "triplet_above_the_closed_shell_at_this_structure_and_k_point_eV": 3.14, "nearest_and_most_shifted_atoms": {"columns": "atom, x, y and z (Å from the defect's middle), Bader charge (e), and initial-state shift (eV; Hf 4f, N 1s, O 1s and Zr 3d) from its own site in the perfect crystal, or for one of the defect's own atoms from its reference", "rows": ["La1 -0.404 1.099 0.349 +2.14 –", "N2 0.404 -1.099 -0.349 -0.96 +2.46", "O3 0.953 -2.455 -0.818 -0.98 +2.13", "Zr4 2.330 -1.229 0.534 +2.61 -0.17", "Hf5 -0.300 -1.375 -2.347 +2.58 -0.18", "O6 0.934 2.443 1.693 -1.33 -0.19", "O7 -2.438 0.255 -0.474 -1.31 -0.19", "O8 -1.204 0.263 2.423 -1.30 -0.29", "O9 1.117 2.446 -1.007 -1.33 -0.15", "O10 -1.689 2.772 -0.973 -1.34 -0.37", "O11 -1.819 2.711 1.681 -1.33 -0.19", "O12 -1.671 -2.397 -1.010 -1.33 -0.17", "O13 0.894 -2.775 1.700 -1.34 -0.23", "Zr14 -0.588 -3.630 0.384 +2.66 +0.06", "O15 1.410 -0.232 2.152 -1.34 +0.29", "O16 2.858 0.439 -0.427 -1.32 +0.22", "Hf17 2.458 -3.704 -2.201 +2.65 +0.32", "O18 4.002 0.207 2.016 -1.35 +0.28"]}, "references": {"N_O(-1)": "One N lies on a 4-fold site of O, with 2 Hf at 2.09 to 2.18 Å, 2 Zr at 2.10 to 2.17 Å and 4 O at 2.57 to 2.69 Å. The site of O that holds N is of kind 1 of 4, which has 2 Hf at 2.12 to 2.24 Å and 2 Zr at 2.15 to 2.26 Å in the perfect crystal."}, "primitive_cell_Å": ["0.0000 5.0511 0.0000", "-0.0077 0.0000 5.0781", "5.2654 0.0000 -0.0080"], "supercell_matrix": [[-2, 1, -1], [1, -2, -1], [-1, -2, 1]], "nearest_image_Å": 12.5}, "run_times": ["r²SCAN relaxation in VASP, with core levels and a triplet's single point, 2 runs (144 atoms): 907 to 1,362 s each on 16 vCPUs (AMD EPYC).", "r²SCAN relaxation of the perfect cell in VASP, with core levels (144 atoms): 748 s on 16 vCPUs (AMD EPYC).", "r²SCAN single point in VASP, and its Bader charges in critic2, 3 runs (144 atoms): 215 to 322 s each on 16 vCPUs (AMD EPYC).", "r²SCAN single points without a core hole and with each, in VASP, from a semilocal warm-up, 4 runs (144 atoms): 438 to 1,396 s each on 16 vCPUs (AMD EPYC).", "HSE06 single point without a core hole, in VASP, from a semilocal warm-up, 3 runs (144 atoms): 1,276 to 2,323 s each on 16 vCPUs (AMD EPYC).", "HSE06 single point with a core hole, in VASP, from a semilocal warm-up, 9 runs (144 atoms): 953 to 2,355 s each on 16 vCPUs (AMD EPYC, Intel Xeon).", "PBEsol single points without a core hole and with each, in VASP, from a semilocal warm-up, 4 runs (144 atoms): 208 to 1,235 s each on 16 vCPUs (AMD EPYC).", "PBEsol single point without a core hole, in VASP, from a semilocal warm-up (144 atoms): 122 s on 16 vCPUs (AMD EPYC)."]}